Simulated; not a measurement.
{"formula": "NaMgH3", "space_group": "Pnma", "property": "vacancy", "of": {"defect": "Na vacancy", "charge": 0}, "method": {"name": "r²SCAN supercell, relaxed in a fixed cell", "program": "dft", "known_error": "In 25 pure metals the vacancy's energy was 0.3 eV from the measured one on average and up to 1.1 eV off, and five vacancies other than O's in compounds with a gap were 0.2 to 1.1 eV too low; no alloy or metallic compound was checked, and of magnetic compounds only two oxides, whose O vacancies were 0.3 and 0.9 eV too high."}, "notes": ["It is in a supercell of 80 atoms that repeats every 10.7 Å.", "In the compound the chemical potential of Na is at most its element's, and wherever it is lower, the vacancy costs less by as much.", "This functional tends to spread holes that may really be localised, with a distortion and a deep level, and no starting structure was made to localise a single one.", "Only the neutral defect was calculated, though in a crystal with a gap a charged one may cost less.", "The remaining notes are on the crystal's structure and ground state.", "The gap in r²SCAN is typically 20 to 30% too narrow, by our tests."], "caution": "Some of these results are doubtful; see the notes after them.", "structure": {"cell": {"a": 5.415, "b": 7.604, "c": 5.333}, "sites": [["Na", "4c", 0.0317, 0.25, 0.5061], ["Mg", "4a", 0, 0, 0], ["H", "4c", -0.0245, 0.25, 0.08], ["H", "8d", 0.2075, 0.5418, 0.2938]], "relaxed_in": "r²SCAN", "starting_structure": "a measured one from the Crystallography Open Database"}, "values": {"formation_energy_with_its_atom_put_in_its_element_eV": 3.29, "the_same_with_no_atom_moved_eV": 3.66, "element_as": "bcc Na (space group Im-3m)", "change_of_net_moment_muB": null}, "ground_state": {"method": "r²SCAN", "program": "dft", "energy_above_hull_meV_per_atom": 0, "magnetic_order": "none"}, "notes_on_the_results": {"notes": ["Relaxing moves the nearest atoms: 8 H by 0.14 Å outwards on average.", "It has no moment in this cell, where both spins share an odd number of electrons equally, though a lone vacancy would have at least one unpaired. The crystal's gap in r²SCAN is 4.14 eV, and the vacancy leaves 1.0 holes in the valence band or near it. Electrons or holes crowd the band of so small a cell, and an estimate of that, 0.16 eV, has been taken off the energy. Even so, the vacancy's energy can lie 0.5 eV from a lone one's.", "A learned potential (PET-OMat) gave DFT its first guess, and found no other low minimum by pushing the atoms around this vacancy."]}, "run_times": {"this_property": ["The learned potential PET-OMat, relaxations of a supercell with a vacancy (79 atoms, 1 defect position): 70 s on 16 vCPUs (AMD EPYC).", "r²SCAN relaxation in a fixed cell, 2 runs (8 k-points, 4 steps): 16 s (79 atoms) and 16 s (80 atoms) on 16 vCPUs (AMD EPYC).", "r²SCAN single point, 4 runs (79 atoms): from 12 s (8 k-points) to 18 s (8 k-points, spin-polarised) on 16 vCPUs (AMD EPYC), summing to 61 s.", "r²SCAN single point, 2 runs (20 atoms): 5 s (32 k-points) and 9 s (64 k-points) on 4 vCPUs (AMD EPYC).", "Together these used 44 vCPU-minutes.", "Its runs, timed or not, include those on the perfect crystal, but not any shared ones behind its element's energy."]}}